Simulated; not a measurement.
{"formula": "Mo4AlGeC2", "space_group": "P-6m2", "property": "optical response and colour of a metal", "method": {"name": "r²SCAN", "program": "dft", "known_error": "In our tests on 21 metals, its reflectance near 633 nm missed the measured one by 4 percentage points in the median, but by 19 to 28 in copper, TiN and AuAl₂, and in an earlier test by 38 in VN."}, "notes": ["The spectrum is that of independent particles, without local fields or spin–orbit coupling. The free electrons' damping isn't calculated, but taken as 0.1 eV. The transitions between bands are smeared by 0.1 eV, and their lifetimes, which would smooth peaks and dips, are left out.", "A reflectance is a flat surface's at normal incidence, and the colour is that of its mirror reflection in daylight. They and ε are means over polarisations. The film is free-standing and has that mean ε, and the sunlight is AM1.5G. The sphere is far smaller than the wavelength, and a value for a range is a mean over photon energy.", "The lowest plasmon is taken as the first energy at which ε₁ rises through zero with an ε₂ under 2, or under 5 if that zero is sharp. The strongest peak of energy loss can lie far higher. Over 8 eV ε₁ often grazes zero, so the plasmon can be many eV wide, and another zero could have counted. Its energy hasn't been tested against measurement."], "structure": {"cell": {"a": 3.073, "c": 12.988}, "sites": [["Mo", "2g", 0, 0, 0.3452], ["Mo", "2h", "1/3", "2/3", 0.1667], ["Al", "1a", 0, 0, 0], ["Ge", "1d", "1/3", "2/3", 0.5], ["C", "2i", "2/3", "1/3", 0.2547]], "relaxed_in": "r²SCAN", "starting_structure": "a calculated one from the Open Quantum Materials Database"}, "values": {"unscreened_plasma_energy_of_free_electrons_eV": 4.7, "least_unscreened_plasma_energy_over_polarisations_eV": 2.0, "polarisation_of_plasmon_and_onset": "across c", "lowest_plasmon_eV": 22.35, "interband_onset_eV": null, "reflectance_percent": {"450 nm": 45, "550 nm": 52, "633 nm": 62, "650 nm": 64}, "permittivity_at_633_nm": {"ε1": -6.0, "ε2": 18}, "interband_ε2": {"0.5 eV": 61, "0.75 eV": 40, "1 eV": 26, "1.25 eV": 25, "1.5 eV": 42, "2 eV": 17, "3 eV": 16, "5 eV": 10}, "plasmonic_quality_−ε1/ε2_at_633_nm": 0.34, "colour_CIELAB": {"L*": 78, "a*": 6, "b*": 8, "C*": 10}, "sunlight_absorbed_by_an_opaque_piece_percent": 41, "daylight_through_a_10_nm_film_percent": 28, "width_of_hyperbolic_range_eV": 0.0, "absorption_of_a_small_sphere_in_water_um2_per_um3": {"400 to 700 nm": 14, "700 to 1350 nm": 4.3}, "mean_interband_ε2_from_800_to_2500_nm": 35}, "ground_state": {"method": "r²SCAN", "program": "dft", "energy_above_hull_meV_per_atom": 96, "magnetic_order": "none"}, "notes_on_the_results": {"notes": ["The free electrons' plasma energy is 4.70 eV (5.6 across c and 2.0 along c). The plasmon is given for light polarised across c, where the crystal conducts best. That polarisation's ε₁ first rises through zero at 1.12 eV, but with an ε₂ of 17 that is too damped to count as a plasmon. The lowest zero that is sharp, or has little loss, is the plasmon at 22.35 eV.", "Up to 8 eV, the mean ε₂ of the transitions between bands has local peaks of 43 at 1.5 eV and 14 at 6.3 eV. For light polarised across c, the ε₂ of the transitions between bands is already over 1 at 0.3 eV, the lowest energy that is looked at, so no onset is given. A clear window, in which it stays under 1 just above the plasmon, is looked for only where the plasmon lies under 5 eV.", "At 633 nm, by axis, ε is −12 + 17i across c and 6.6 + 20i along c. Depending on the polarisation, it reflects 68% across c and 50% along c, a contrast of 18 points.", "Between 0.5 and 5 eV, a small sphere of it in water absorbs with its most prominent peak at 4.90 eV, where its cross-section for each volume is 41 μm² per μm³ and ε is −0.43 + 10i for the polarisation that absorbs most. The sphere's plasmon needs ε₁ near −3.5 and a small ε₂.", "From 1.56 eV to 2.42 eV, ε₁ is negative for one polarisation and positive for another, and that is the widest of several such stretches. But to count as hyperbolic it has to be larger in size than ε₂ in both, and no such range is 0.05 eV wide. Within that stretch it comes nearest at 2.16 eV, where ε is −6.4 + 12i across c and 10 + 19i along c."]}, "run_times": {"this_property": ["r²SCAN single point with independent-particle optics (8 atoms, 784 k-points, 97 bands, k·p interpolation between the k-points): 71 s on 4 vCPUs (AMD EPYC)."]}}